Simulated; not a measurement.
{"material": "amorphous W₅₈B₂₇Ta₁₅", "nominal_atomic_percent": {"B": 27.0, "Ta": 15.0, "W": 58.0}, "how_its_cells_were_made": "The learned potential PET-MAD-S 1.6 cooled 6 melts of about 100 atoms (starting temperature 4500 K) at 120 K/ps, with its pressure corrected to DFT's, to 45% of their starting temperature, and then to 300 K in a few ps. VASP, in r²SCAN at one k-point, without spin, then relaxed each glass's atoms and volume at 0 K. So fast a quench leaves more disorder than a real glass has, and the composition may really crystallise or unmix.", "cell": "Number 1 of 6. One cell's values scatter about the glass's.", "atoms_in_the_cell": {"B": 27, "Ta": 15, "W": 58}, "structure": {"method": "A learned potential's quench, relaxed in r²SCAN by VASP.", "cubic_cell_side_angstrom": 11.135, "positions_angstrom": {"B": [[7.82, 7.98, 7.25], [9.32, 8.31, 3.22], [9.05, 0.17, 8.73], [6.72, 4.79, 4.25], [5.63, 2.93, 9.53], [6.04, 1.15, 5.22], [6.58, 2.36, 8.09], [10.07, 0.88, 7.45], [1.65, 4.21, 7.88], [8.27, 5.38, 5.24], [10.04, 6.37, 10.4], [8.24, 5.3, 1.63], [5.96, 8.57, 6.91], [2.52, 10.52, 9.39], [9.5, 9.54, 9.03], [0.3, 6.07, 5.01], [1.29, 3.41, 10.07], [9.81, 9.49, 1.81], [9.05, 3.36, 10.35], [3.35, 7.15, 8.42], [2.05, 10.15, 2.39], [2.89, 7.75, 1.94], [1.21, 4.88, 2.2], [2.76, 9.86, 6.34], [5.38, 8.74, 5.14], [4.31, 0.11, 0.09], [2.83, 3.79, 10.9]], "Ta": [[6.41, 6.56, 5.86], [8.67, 3.85, 3.48], [1.61, 8.77, 8.23], [10.86, 8.69, 10.74], [8.88, 10.54, 11.06], [9.49, 7.37, 5.52], [10.03, 1.66, 2.37], [7.28, 3.35, 5.91], [7.51, 1.54, 10.03], [2.27, 6.39, 3.82], [1.33, 6.2, 6.94], [7.75, 5.13, 10.46], [1.1, 6.6, 0.73], [4.7, 2.6, 0.5], [5.71, 2.5, 3.4]], "W": [[0.41, 11.0, 1.18], [1.14, 1.04, 3.68], [8.38, 5.78, 7.69], [3.15, 9.39, 4.1], [10.39, 6.08, 3.14], [8.22, 7.81, 9.77], [4.26, 9.26, 8.56], [10.27, 4.43, 0.94], [5.1, 0.75, 9.11], [0.84, 0.01, 6.13], [0.25, 10.98, 9.16], [4.59, 9.37, 1.59], [7.25, 9.88, 8.36], [5.59, 10.63, 3.71], [10.19, 4.5, 6.1], [7.66, 6.7, 3.35], [5.89, 7.12, 8.71], [2.23, 5.56, 9.59], [7.92, 2.83, 1.18], [7.46, 9.32, 2.19], [3.76, 7.73, 6.26], [3.73, 7.51, 10.69], [5.11, 10.54, 6.42], [9.69, 9.88, 6.84], [1.44, 2.76, 1.34], [6.26, 7.12, 0.72], [6.02, 4.83, 2.04], [3.47, 5.43, 1.43], [6.33, 0.53, 1.3], [7.58, 9.22, 4.98], [0.56, 8.51, 2.64], [7.96, 0.91, 4.02], [3.06, 3.35, 3.31], [10.75, 4.68, 9.16], [2.86, 0.6, 7.68], [10.07, 1.86, 5.42], [2.37, 1.27, 10.49], [10.62, 1.95, 10.66], [10.01, 10.32, 4.05], [6.0, 9.58, 10.6], [10.41, 7.42, 8.19], [2.31, 9.58, 0.16], [2.09, 3.14, 5.9], [3.79, 5.18, 7.29], [0.36, 3.68, 3.83], [4.82, 2.32, 6.65], [3.38, 3.06, 8.83], [4.53, 4.9, 4.74], [4.87, 5.01, 10.29], [6.15, 4.48, 8.08], [7.6, 0.81, 6.88], [0.91, 8.51, 5.49], [5.05, 7.41, 3.39], [8.98, 2.87, 8.12], [9.18, 7.31, 1.09], [3.44, 0.71, 2.11], [3.48, 0.96, 4.89], [0.62, 2.27, 8.08]]}}, "density": {"method": "The volume that VASP's r²SCAN gave after the learned potential's quench.", "known_error": "Against 31 measured amorphous metals it was 3% high on average, and its root-mean-square error in a change was 9%.", "g_per_cm3": 16.4}, "resistivity": {"method": "Calculated by the Kubo–Greenwood formula, in r²SCAN without spin, by our plane-wave PAW DFT code, at 500 eV on a shifted 3×3×3 mesh. The formula's delta function is broadened to a half-width of 0.1 eV at 1/e of its height. The conductivity is averaged over the axes. The structure is VASP's relaxed one, with no thermal motion, so the temperature enters only by the Fermi function. Spin–orbit coupling, localisation beyond the cell, and a real sample's impurities, voids and surfaces are left out.", "known_error": "It narrowly missed our bar on 93 measured amorphous metals with under 40% of Mn, Fe and Co. It was about 10% low on average, and the root-mean-square error of the logarithm was 26% (32% among films), against 53% for one constant. By a split made afterwards, the 71 that are based on transition metals give 21% against 28%, with 83% of clearly different pairs in the right order, where our bar is 85%. All ten that measure over 300 µΩ cm came out at 0.4 to 0.7 of that. Only one of the 93 held nitrogen, and none was a boride or phosphide of an early transition metal.", "cautions": ["Some of these results are doubtful; see the notes after them."], "at_300_k_microohm_cm": 185.0, "at_other_broadenings_microohm_cm": {"0.05 eV": 211.0, "0.2 eV": 171.0, "0.4 eV": 164.0}, "notes_on_the_results": {"cautions": ["In this cell, the program found no broadening at which the conductivity is level at 300 K.", "Among the checked alloys that were calculated at 100 to 200 µΩ cm, one constant did as well as this method (22%), so a small difference from another such alloy may not be real."]}}, "density_of_states": {"method": "Our sums over the same levels, in r²SCAN without spin, by our plane-wave PAW DFT code, each broadened by exp(−x²/s²) with s = 0.15 eV, and counting both spins.", "known_error": "It wasn't checked against measurements. A measured Sommerfeld coefficient is larger than the bare one, by the electrons' coupling to vibrations and spins.", "at_the_fermi_level_per_ev_and_atom": 0.45}, "run_times": ["r²SCAN ground state and Kubo–Greenwood sums in our DFT code (100 atoms): 174 s on 16 vCPUs (AMD EPYC)."]}